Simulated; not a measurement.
{"formula": "CuTe", "space_group": "Pmmn", "property": "sound speeds, the Debye temperature, and rough estimates of the thermal conductivity", "method": {"name": "Christoffel's equation for sound, starting from the crystal as relaxed in MS2", "program": "VASP 6.6.1", "run_in": "MS2", "by_quantity": ["Debye temperature, longitudinal speed of sound, transverse speed of sound: MS2, from the elastic constants"], "in_general": "The elastic constants, from strained cells in the ground state's own method, give the speeds and the Debye temperature. Cahill's model gives the conductivity of a glass, and Slack's formula a rough one for the crystal, with no scattering calculated and the anharmonicity guessed from Poisson's ratio. In our test on 51 measured crystals, with r²SCAN's elastic constants, Slack's was typically off by a factor of 2.6, either way. The ground state's own program gives the stresses. Our own scripts fit the elastic constants to them, and apply the published formulas.", "caveats": ["MS2 has no long-range dispersion forces, so any speed that rests on contacts between neutral layers, chains or molecules is unsure."]}, "notes": ["MS2 has no long-range dispersion forces, so any speed that rests on contacts between neutral layers, chains or molecules is unsure."], "structure": {"origin_choice": 2, "cell": {"a": 3.182, "b": 3.933, "c": 7.245}, "sites": [["Cu", "2a", 0.25, 0.25, 0.0348], ["Te", "2b", 0.25, 0.75, 0.2637]], "relaxed_in": "MS2", "starting_structure": "a measured one from the Crystallography Open Database"}, "values": {"longitudinal_sound_speed_of_a_polycrystal_in_km/s": 2.31, "shear_sound_speed_of_a_polycrystal_in_km/s": 1.4, "Debye_mean_of_the_sound_speeds_in_km/s": 1.43, "highest_sound_speed_in_any_direction_in_km/s": 3.59, "lowest_sound_speed_in_any_direction_in_km/s": 1.04, "acoustic_impedance_of_a_polycrystal_in_MRayl": 16.2, "Debye_temperature_from_the_elastic_constants_in_K": 151, "least_lattice_thermal_conductivity_at_300_K_by_Cahill's_model_in_W/(m_K)": 0.35, "lattice_thermal_conductivity_at_300_K_by_Slack's_formula_in_W/(m_K)": null}, "notes_on_the_results": {"notes": ["Sound, from the elastic constants by VASP's MS2: in a polycrystal 2.31 km/s lengthwise and 1.40 in shear, from a bulk modulus of 19.0 GPa, a shear modulus of 13.8 GPa and a density of 7.00 g/cm³. Its acoustic impedance is 16.2 MRayl.", "The three waves' speeds in km/s are 2.73, 1.88 and 1.04 along a; 3.59, 1.88 and 1.20 along b; 1.42, 1.20 and 1.04 along c. Over all directions they range from 1.04 to 3.59.", "Debye temperature: 151 K, from a mean speed of 1.43 km/s, which is over the single crystal's directions and weights the slowest waves most.", "Cahill's model gives 0.35 W/(m K) at 300 K for the conductivity that its lattice would have as a glass, which is roughly the least that it could have.", "In MS2 it is a metal, whose electrons carry and scatter heat, so Slack's estimate is left out."]}, "run_times": {"this_calculation": ["The learned potential PET-OMat, finite-difference Hessian to precondition DFT's relaxation, 6 runs (4 atoms): 9 to 13 s each on 4 vCPUs, summing to 64 s.", "VASP, MS2 relaxation in a fixed cell for the elastic constants, 6 runs (4 atoms, 4,370 k-points): from 14 min (4 steps) to 28 min (3 steps) on 32 vCPUs, summing to 1.9 h.", "Together these used 61 vCPU-hours."]}}